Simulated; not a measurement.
{"formula": "Ca4Al2Si2O11", "space_group": "C2", "property": "point defect", "of": {"defect": "Ti on Al's site"}, "method": {"name": "HSE06 supercell at one k-point, with the atoms held where r²SCAN left them after a search in PBEsol, and corrected for its size", "program": "VASP 6.6.1, with our DFT code for the band gap and the permittivities, and pydefect 0.10.1 for the correction"}, "notes": ["Charges from +1 to −3 were calculated, in a supercell of 76 atoms whose images lie 10.4 Å apart. There, at one mean-value k-point, away from Γ, VASP relaxed 23 defect structures with PBEsol, and then, with r²SCAN, the best at each charge that the defect held. A relaxation stops, often at its first step in the second functional, once it is predicted to gain under 4 meV more in the first or 8 meV in the second, and that gain is counted. One that runs out of steps may have up to 50 meV left. The size correction (after Kumagai and Oba) uses a static permittivity of 11.6 to 19.1 by axis.", "VASP then ran HSE06 on five of the defect's structures and on the perfect cell, with the atoms held. Those are the states that were stable in r²SCAN or might become so, with any other spin that lay lowest in PBEsol but that neither of the two could hold, and the hybrid hasn't tested any other charge. The valence-band top is the perfect cell's highest level, moved by r²SCAN's step from its k-point to the true top, and the gap of 6.6 eV is HSE06's by our DFT code.", "Where Ti has a partly filled d or f shell, its levels are less sure, since its structures and spins come from semilocal functionals, and a hybrid too can misplace such a shell.", "Each charge's spin was chosen at a k-point that splits degenerate levels, and in PBEsol unless another came close there, so a higher one may be the true one. Only the nearest neighbours are listed, so longer bonds may be left out.", "The remaining notes are on the crystal's structure and ground state.", "The gap in r²SCAN is typically 20 to 30% too narrow, by our tests."], "caution": "Some of these results are doubtful; see the notes after them.", "values": {"host_band_gap_eV": 6.57, "stable_charges": [1, 0, -1, -3], "further_charges_may_be_stable": true, "transition_levels": [{"charges": "+1/0", "above_valence_band_eV": 3.86, "below_conduction_band_eV": 2.71}, {"charges": "0/-1", "above_valence_band_eV": 5.53, "below_conduction_band_eV": 1.04}, {"charges": "-1/-3", "above_valence_band_eV": 6.2, "below_conduction_band_eV": 0.37}]}, "structure": {"cell": {"a": 9.146, "b": 5.206, "c": 9.125, "beta": 109.52}, "sites": [["Ca", "2a", 0, 0, 0], ["Ca", "2b", 0, 0.5685, 0.5], ["Ca", "4c", 0.2382, 0.5061, 0.2215], ["Al", "4c", 0.1277, 0.507, 0.8793], ["Si", "4c", 0.1095, 0.0157, 0.3389], ["O", "2a", 0, 0.5334, 0], ["O", "4c", 0.0163, 0.7931, 0.7535], ["O", "4c", 0.0203, 0.2893, 0.2812], ["O", "4c", 0.1662, 0.9541, 0.5193], ["O", "4c", 0.2249, 0.2251, 0.9906], ["O", "4c", 0.2483, 0.9957, 0.2622]], "relaxed_in": "r²SCAN", "starting_structure": "a calculated one from the Materials Cloud three-dimensional crystals database, as copied in the data set Massive Atomic Diversity"}, "ground_state": {"method": "r²SCAN", "program": "our DFT code", "energy_above_hull_meV_per_atom": 34, "magnetic_order": "none"}, "notes_on_the_results": {"notes": ["As the Fermi level rises through the gap, the defect's charge goes from +1 to 0, then −1, then −3. (+1/0) lies 3.86 eV above the valence-band top and 2.71 eV below the conduction-band bottom. (0/−1) lies 5.53 eV above the valence-band top and 1.04 eV below the conduction-band bottom. (−1/−3) lies 6.20 eV above the valence-band top and 0.37 eV below the conduction-band bottom. It takes more than one electron at once, but there the charge −2 lies 0.07 eV higher, so near that a negative U isn't shown.", "Counting from the valence-band top, the study from r²SCAN's energies, in the same gap, has (+1/0) at 4.25 eV; (0/−1) at 5.55 eV; (−1/−2) at 6.11 eV; (−2/−3) at 6.17 eV.", "At a charge of +1, it has 6 O at 1.83 to 2.06 Å, where Al had 6 O at 1.84 to 1.98 Å. At a charge of 0, with one unpaired electron and 92% of the atoms' spin on one Ti, it has 6 O at 1.89 to 2.10 Å, where Al had 6 O at 1.84 to 1.98 Å. At a charge of −1, with two unpaired electrons and 92% of the atoms' spin on one Ti, it has 6 O at 2.02 to 2.12 Å, where Al had 6 O at 1.84 to 1.98 Å. At a charge of −3, with two unpaired electrons and 89% of the atoms' spin on one Ti, it has 6 O at 2.08 to 2.25 Å, where Al had 6 O at 1.84 to 1.98 Å, and lies 0.4 Å off the site, and one O atom has moved 1.3 Å off its site.", "In the study in r²SCAN, the last electron at a charge of −3 is bound hardly more deeply, if at all, than one that traps itself in the perfect crystal, which gains 0.67 eV with its self-interaction avoided. So it may belong or pass to the host, and that charge may not be stable. HSE06 often makes so wide a gap too narrow, by a few tenths of an eV or, in the widest, by over 2 eV, so levels may lie further from one edge or both than is given, and one just inside the true gap may be missed."], "on_the_method": {"known_error": "Twenty donors' levels were 0.13 eV from measured ones on average, but the eight deeper than 0.1 eV were 0.3 off and the worst 1.2."}}, "run_times": {"this_property": ["Our DFT code, r²SCAN single point (19 atoms, 64 k-points): 16 s on 4 vCPUs (AMD EPYC).", "Our DFT code, HSE06 single point with band energies (19 atoms, 24 k-points, bands at 1 k-point): 52 s on 16 vCPUs (AMD EPYC).", "Our DFT code, r²SCAN single point with band energies (19 atoms, 98 k-points, bands at 4 k-points): 20 s on 4 vCPUs (AMD EPYC).", "Our DFT code, r²SCAN DFPT Γ-point phonons, permittivity and Born charges with their ground state (19 atoms, 64 k-points, further k-points of its own for the field's response): 36 s on 16 vCPUs (AMD EPYC).", "pydefect, finite-size charge corrections, 28 runs: 2 to 5 s each on 4 vCPUs, summing to 77 s.", "Its runs, timed or not, include those on the perfect crystal, and the semilocal search for the defect's structures."]}}